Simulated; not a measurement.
{"formula": "InGaWO6", "space_group": "P-31c", "property": "infrared spectrum", "method": {"name": "r²SCAN, from the harmonic vibrations at Γ and the Born charges", "program": "dft", "known_error": "In our tests of r²SCAN on 200 measured infrared and Raman lines of 41 crystals, half of the frequencies were within 1.6% and nine in ten within 7%, soft ones worst, but no intensity was compared with a measurement."}, "notes": ["By symmetry, the optical modes are 3A1g + 8Eg, seen in Raman spectra alone; 5A2u + 9Eu, seen in infrared spectra alone; and 4A1u + 5A2g, seen in neither.", "Only a few kinds of bond are examined in naming a mode's motion, so it may also stretch others.", "The lines are at their harmonic, transverse frequencies. Stability away from Γ wasn't calculated. Intensities are areas, averaged over directions and for a mole of the formula as it's written. A relative one has the largest as 100, and is null where symmetry forbids the line. Brackets give the direction of the field that is absorbed. Only the main shares of the kinetic energy are given.", "The values leave out spin–orbit coupling.", "The remaining notes are on the crystal's structure and ground state.", "In a wide-gap oxide of Ti, V, Nb, Ta, Mo or W, the gap in r²SCAN is typically 0 to 15% below the measured edge of absorption, by our tests."], "structure": {"cell": {"a": 5.064, "c": 9.211}, "sites": [["In", "2b", 0, 0, 0], ["Ga", "2c", "1/3", "2/3", 0.25], ["W", "2d", "2/3", "1/3", 0.25], ["O", "12i", 0.0084, 0.3593, 0.6356]], "relaxed_in": "r²SCAN", "starting_structure": "a calculated one from the Alexandria database"}, "values": {"infrared_active_lines": 14, "strongest_line_cm-1": 258, "its_intensity_km_per_mol": 2809, "total_intensity_km_per_mol": 10279, "highest_polar_longitudinal_frequency_cm-1": 761, "lines": [{"frequency_cm-1": 75, "symmetry": "A2u (∥ c)", "relative_intensity": 5, "raman_active": false, "kinetic_energy": "Ga 64%, W 28%"}, {"frequency_cm-1": 85, "symmetry": "A2g", "relative_intensity": null, "raman_active": false, "kinetic_energy": "W 55%, Ga 43%"}, {"frequency_cm-1": 98, "symmetry": "Eg", "relative_intensity": null, "raman_active": true, "kinetic_energy": "W 55%, Ga 23%, O 22%"}, {"frequency_cm-1": 121, "symmetry": "Eu (⊥ c)", "relative_intensity": 17, "raman_active": false, "kinetic_energy": "In 83%"}, {"frequency_cm-1": 144, "symmetry": "A2g", "relative_intensity": null, "raman_active": false, "kinetic_energy": "Ga 46%, W 31%, O 22%"}, {"frequency_cm-1": 161, "symmetry": "A2u (∥ c)", "relative_intensity": 11, "raman_active": false, "kinetic_energy": "In 61%, O 26%"}, {"frequency_cm-1": 181, "symmetry": "Eu (⊥ c)", "relative_intensity": 7, "raman_active": false, "kinetic_energy": "In 74%"}, {"frequency_cm-1": 201, "symmetry": "A1u", "relative_intensity": null, "raman_active": false, "kinetic_energy": "In 97%"}, {"frequency_cm-1": 214, "symmetry": "Eu (⊥ c)", "relative_intensity": 4, "raman_active": false, "kinetic_energy": "O 79%"}, {"frequency_cm-1": 235, "symmetry": "Eg", "relative_intensity": null, "raman_active": true, "kinetic_energy": "O 55%, W 27%, Ga 17%"}, {"frequency_cm-1": 258, "symmetry": "Eu (⊥ c)", "relative_intensity": 100, "raman_active": false, "kinetic_energy": "O 72%"}, {"frequency_cm-1": 268, "symmetry": "Eg", "relative_intensity": null, "raman_active": true, "kinetic_energy": "O 79%, Ga 20%"}, {"frequency_cm-1": 293, "symmetry": "Eu (⊥ c)", "relative_intensity": 7, "raman_active": false, "kinetic_energy": "Ga 54%, O 22%, W 18%"}, {"frequency_cm-1": 305, "symmetry": "Eg", "relative_intensity": null, "raman_active": true, "kinetic_energy": "O 53%, Ga 36%"}, {"frequency_cm-1": 312, "symmetry": "A2u (∥ c)", "relative_intensity": 1, "raman_active": false, "kinetic_energy": "O 66%"}, {"frequency_cm-1": 344, "symmetry": "A2g", "relative_intensity": null, "raman_active": false, "kinetic_energy": "O 90%"}, {"frequency_cm-1": 384, "symmetry": "A1u", "relative_intensity": null, "raman_active": false, "kinetic_energy": "O 100%"}, {"frequency_cm-1": 384, "symmetry": "Eg", "relative_intensity": null, "raman_active": true, "kinetic_energy": "O 96%", "motion": "stretches Ga–O"}, {"frequency_cm-1": 398, "symmetry": "Eu (⊥ c)", "relative_intensity": 38, "raman_active": false, "kinetic_energy": "O 96%", "motion": "stretches Ga–O"}, {"frequency_cm-1": 411, "symmetry": "A1g", "relative_intensity": null, "raman_active": true, "kinetic_energy": "O 100%"}, {"frequency_cm-1": 460, "symmetry": "A2u (∥ c)", "relative_intensity": 25, "raman_active": false, "kinetic_energy": "O 89%", "motion": "stretches Ga–O"}, {"frequency_cm-1": 473, "symmetry": "Eu (⊥ c)", "relative_intensity": 67, "raman_active": false, "kinetic_energy": "O 97%"}, {"frequency_cm-1": 481, "symmetry": "A2g", "relative_intensity": null, "raman_active": false, "kinetic_energy": "O 97%", "motion": "stretches Ga–O"}, {"frequency_cm-1": 497, "symmetry": "Eg", "relative_intensity": null, "raman_active": true, "kinetic_energy": "O 98%"}, {"frequency_cm-1": 577, "symmetry": "A2u (∥ c)", "relative_intensity": 49, "raman_active": false, "kinetic_energy": "O 92%", "motion": "stretches W–O"}, {"frequency_cm-1": 585, "symmetry": "A1g", "relative_intensity": null, "raman_active": true, "kinetic_energy": "O 100%", "motion": "stretches Ga–O"}, {"frequency_cm-1": 586, "symmetry": "Eg", "relative_intensity": null, "raman_active": true, "kinetic_energy": "O 100%", "motion": "stretches W–O"}, {"frequency_cm-1": 590, "symmetry": "A1u", "relative_intensity": null, "raman_active": false, "kinetic_energy": "O 98%", "motion": "stretches Ga–O"}, {"frequency_cm-1": 614, "symmetry": "Eg", "relative_intensity": null, "raman_active": true, "kinetic_energy": "O 97%", "motion": "stretches W–O"}, {"frequency_cm-1": 620, "symmetry": "Eu (⊥ c)", "relative_intensity": 13, "raman_active": false, "kinetic_energy": "O 100%", "motion": "stretches W–O"}, {"frequency_cm-1": 647, "symmetry": "Eu (⊥ c)", "relative_intensity": 24, "raman_active": false, "kinetic_energy": "O 97%", "motion": "stretches W–O"}, {"frequency_cm-1": 753, "symmetry": "A2g", "relative_intensity": null, "raman_active": false, "kinetic_energy": "O 89%", "motion": "stretches W–O"}, {"frequency_cm-1": 813, "symmetry": "A1u", "relative_intensity": null, "raman_active": false, "kinetic_energy": "O 99%", "motion": "stretches W–O"}, {"frequency_cm-1": 816, "symmetry": "A1g", "relative_intensity": null, "raman_active": true, "kinetic_energy": "O 100%", "motion": "stretches W–O"}]}, "ground_state": {"method": "r²SCAN", "program": "dft", "energy_above_hull_meV_per_atom": 42, "magnetic_order": "none"}, "notes_on_the_results": {"notes": ["The Born charges, as means over directions and each element's atoms, are 4.10 for In, 3.23 for Ga, 7.65 for W and −2.50 for O. A line's dipole needn't follow from the mean Born charges, since their principal values run from 1.71 to 3.99 for Ga and from −4.10 to −1.24 for O."]}, "run_times": {"this_property": ["r²SCAN DFPT Γ-point phonons, permittivity and Born charges with their ground state (18 atoms, 48 k-points, further k-points of its own for the field's response): 46 s on 16 vCPUs (Intel Xeon)."]}}